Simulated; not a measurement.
{"what": "the F 1s, Al 2p and O 1s XPS lines at a defect", "defect": "a vacancy of O", "passivant": "F", "place": "1.0 Å into the amorphous Al₂O₃ from interface 1, the upper As-terminated (001) face of In₀.₅Ga₀.₅As under Al₂O₃", "stack": "Al₂O₃ on As-terminated In₀.₅Ga₀.₅As(001)", "model": "The clean cell has 247 atoms and is 11.8 × 11.7 Å in the plane. It repeats 20 Å of In₀.₅Ga₀.₅As and 12 Å of amorphous Al₂O₃, with no vacuum. The cell is a periodic stack of 20 Å of In₀.₅Ga₀.₅As(001), at its own r²SCAN lattice in the plane, and 12 Å of amorphous Al₂O₃, of about 3.2 g/cm³. The alloy is ordered, with In and Ga in alternate planes that are normal to the interface. The channel's two faces have 13 As–Al and 4 As–H bonds, and 4 As–As between their own atoms. The film has just enough oxygen to close every shell. The learned potentials NEP89 and PET-MAD melted the film and cooled it over about 110 ps, with restraints that kept the faces' chosen bonds, the layers and a small dipole, and kept it from crystallising. It was chosen from several such quenches for a clean gap and a weak field in the channel, in r²SCAN. r²SCAN made and undid 12 defects in it, to let it settle, and relaxed its atoms and its period. A real interface has many local structures, and this is only one model. Its faces' As was allowed to bond to the film's metal but not to O, which sets a large dipole. Seven As atoms there are threefold. In HSE06 the film's bands, and probably its defects' levels with them, lie 1.7 eV lower against the channel than on a cation-terminated (001) face, and the barrier for electrons is 1.1 eV in place of 2.8. Measured barriers are nearer the latter.", "method": "XPS binding energies by ΔSCF in VASP 6.6.1, with plane waves to 420 eV and PAW potentials, in the screened hybrid HSE06, the meta-GGA r²SCAN and the GGA PBEsol, each self-consistent. A binding energy is the total energy with one core electron taken from one atom, less the ground state's, with the atoms held. The valence electrons relax about the hole. The hole is spherical and has no spin, and the other core electrons are frozen, so there are no multiplets, spin–orbit splittings, satellites or widths. The structures were relaxed beforehand in our DFT code's HSE06. The runs have the one k-point (¼, ¼, ¼). The electron leaves the cell, and the hole's periodic images are removed by this study's own solution of Komsa and Pasquarello's model, with the layers' calculated optical permittivities. That leaves a lone hole at its nearest interface, with the thick layer on each side going on for ever, and with any layer of under 8.5 Å between them as it is. No layer has free carriers. The defect has the lowest form that a search found near its site, from starts that were built by rule or proposed by learned potentials. It's named as it was built, and its bonds show what it became. Only a few of the added and near atoms have a hole. Most near ones were picked for a bond to an added atom or for the largest change of their potential in our DFT code, so they aren't typical. Each charge has the spin that a search for lower electronic states found in our DFT code, and keeps it with the hole. Of the charges that stayed at the defect, those given are up to three that HSE06 has lowest as the Fermi level crosses the gap of In₀.₅Ga₀.₅As, with the one at its top, and the neutral one of a bare O vacancy. None under −4 was tried, and those over +4 only for some impurities and added protons. The defect's own images are removed by that model too, with static permittivities, and its cell is lined up with the clean stack at the far atoms. The PAW files are Al_GW, As_GW, F, Ga_d, H, In_d and O. VASP's warning from BRMIX comes once, as a charged cell's run starts from neutral atoms' densities, and is harmless there. Where mixing didn't settle, a run went on by direct minimisation, and any error from FEXCP is that first try's.", "known_errors": "Against measurements, this study's HSE06 values (r²SCAN's at metals) were off on average by 0.32 eV (28.4%) in 55 shifts of atoms at interfaces or defects (with the right sign in 50 of the 51 of 0.3 eV or more), 0.33 eV (12.1%) in 16 shifts between layers (with the right sign in 16 of the 16 of 0.3 eV or more) and 0.42 eV (42% of a typical shift of 1 eV) in 38 lines counted from another element's or from a metal's Fermi level. Our marks are 25% with nine right signs in ten for each of the first two groups, and 0.5 eV for the third. By those, the first misses. Without GeO₂'s values, whose miss led us to change Ge's PAW file, the first group was 0.29 eV (26.6%) off, and the first misses. 49 more measured values have no calculated one. A measured peak's assignment to a bonding is itself often inferred, and some were measured on another shell, as Ga's and Ge's 3d. Of the shifts in the first two groups, O's 12 were 0.50 eV (32.1%) off. As a test of the frozen core, HSE06's shifts between gas molecules were set against all-electron ΔSCF in PySCF: F 1s was, on average over 9 shifts, 0.05 eV (3%) off, mostly too large; Al 2p was, on average over 2 shifts, 0.15 eV (12%) off; O 1s was, on average over 15 shifts, 0.02 eV (1%) off. In r²SCAN, a cell of twice the area moved six shifts in three clean stacks by up to 0.04 eV (4% of a shift of 1 eV), and a 4 × 4 mesh of k-points by up to 0.01. A shift between two layers includes this model's interface dipole. Its error can only be judged from the band offsets, which have the functional's own error too. In our DFT code's HSE06 its barrier for holes from In₀.₅Ga₀.₅As into amorphous Al₂O₃, as a mean over its interfaces, is 1.17 eV (44%) over one laboratory's measurement. Over this study's defects the size checks average 0.02, 0.03 and 0.07 eV at charges 0, ±1 and ±2 (about 9, 3 and 6% of the initial-state changes), though far-reaching forms have none. At ±3 and ±4, where few have one, the correction for the defect's images averages 0.4 eV (25%). No higher charge has one, so those are the least sure. ", "notes": ["No value is given where the hole pulls an empty level under the filled ones, and draws electrons into it, which sudden photoemission need not do. That is so in PBEsol for Al114 in charge +1."], "conventions": "A shift is positive where the binding energy is higher, and counts from a layer's mean line in the clean stack: Al 2p and O 1s from that of the amorphous Al₂O₃. A mean line is that of the layer's regular inner atoms, with their mean initial state and the mean screening of up to three of them. A shift's initial-state part is that of the core's Kohn–Sham level in the ground state, and its final-state part is the rest, which comes from how the hole is screened. Each binding energy is calculated as a difference from the same line in a gas, and put on an absolute scale by the measured F 1s at 694.23 eV in HF (as given in Huang, J. Chem. Theory Comput., 20, 7990, 2024), Al 2p at 79.33 eV in Al(C₅H₇O₂)₃ (as given in Schaaf, Lawrence Berkeley Laboratory preprint LBL-4176, 1975, on an old scale that is probably about 0.2 eV low) and O 1s at 539.9 eV in H₂O (as given in Huang, J. Chem. Theory Comput., 20, 7990, 2024). A shift uses no measured value. The valence edge of In₀.₅Ga₀.₅As is its bulk's, at the layer's middle in the clean stack, in each functional's own bands, and a crystal's includes spin–orbit coupling. Its distance from this cell's last filled level is our DFT code's, with r²SCAN's for PBEsol. A measurement from the Fermi level is higher by that level's height over the edge. An IAO charge is an atom's charge in our DFT code's intrinsic atomic orbitals, in HSE06, without the hole. Atoms keep their numbers in the clean stack. A depth counts from the plane that divides two layers, which an interface's own atoms can lie on either side of. Interface 1 is the upper As-terminated (001) face of In₀.₅Ga₀.₅As under Al₂O₃. Interface 2 is the lower As-terminated (001) face of In₀.₅Ga₀.₅As under Al₂O₃. Added atoms follow the last. A change is an atom's binding energy with the defect, less its own in the clean stack. Places in Å count from the defect's centre, with z across the layers.", "mean_lines_of_the_clean_stack": [{"line": "Al 2p", "layer": "amorphous Al₂O₃", "inner_atoms": 30, "of_which_a_hole_counts_in_the_mean": 3, "shift_eV": "the zero", "Al 2p binding energy from the valence edge of In₀.₅Ga₀.₅As, eV": {"HSE06": 75.68, "r²SCAN": 75.85, "PBEsol": 75.85}, "standard_deviation_of_their_initial_state_shifts_in_PBEsol_eV": 0.36, "slope_of_the_layer's_initial_state_shifts_along_z_in_PBEsol_eV_per_nm": -0.28, "part of the line that is screening by the other layers, in the continuum model, eV": -0.17}, {"line": "O 1s", "layer": "amorphous Al₂O₃", "inner_atoms": 44, "of_which_a_hole_counts_in_the_mean": 3, "shift_eV": "the zero", "O 1s binding energy from the valence edge of In₀.₅Ga₀.₅As, eV": {"HSE06": 532.14, "r²SCAN": 532.39, "PBEsol": 532.46}, "standard_deviation_of_their_initial_state_shifts_in_PBEsol_eV": 0.48, "slope_of_the_layer's_initial_state_shifts_along_z_in_PBEsol_eV_per_nm": -0.28, "part of the line that is screening by the other layers, in the continuum model, eV": -0.17}], "the_same_atoms_in_the_clean_stack": [{"atom": "Al114", "place": "1.1 Å into the amorphous Al₂O₃ from interface 1", "bonds_angstrom": {"O246": 1.77, "O132": 1.797, "O191": 1.829, "As102": 2.507}, "iao_charge": 1.11, "Al 2p shift, eV": {"HSE06": -0.72, "r²SCAN": -0.74, "PBEsol": -0.65}, "parts_of_PBEsol's_shift_eV": {"initial_state": 0.17, "final_state": -0.82}}, {"atom": "O151", "place": "2.2 Å into the amorphous Al₂O₃ from interface 1", "bonds_angstrom": {"Al180": 1.778, "Al119": 1.793, "Al171": 1.909}, "bond_angles_degrees": [95, 121, 143], "iao_charge": -0.91, "O 1s shift, eV": {"HSE06": -0.04, "r²SCAN": -0.04, "PBEsol": -0.03}, "parts_of_PBEsol's_shift_eV": {"initial_state": 0.15, "final_state": -0.18}}], "with_the_defect": [{"charge": "+1", "net_spin_moment_mu_B": 0, "Fermi levels at which our DFT code's HSE06 has it lowest of the charges that stayed at the defect, in eV over the valence edge of In₀.₅Ga₀.₅As where that layer comes nearest, in a gap of 0.52 eV": [0.0, 0.52], "place": "0.9 Å into the amorphous Al₂O₃ from interface 1", "new_bonds_angstrom": {"Al114–F248": 1.88, "Al180–F248": 1.8}, "atoms_with_a_hole": [{"atom": "F248", "which": "added", "place": "0.9 Å into the amorphous Al₂O₃ from interface 1", "bonds_angstrom": {"Al180": 1.804, "Al114": 1.88}, "bond_angles_degrees": [135], "iao_charge": -0.49, "F 1s binding energy from the valence edge of In₀.₅Ga₀.₅As, eV": {"HSE06": 687.99, "r²SCAN": 688.3, "PBEsol": 688.12}}, {"atom": "Al114", "which": "bonded to the added F", "place": "1.1 Å into the amorphous Al₂O₃ from interface 1", "bonds_angstrom": {"O132": 1.776, "O191": 1.821, "F248": 1.88, "As102": 2.454}, "iao_charge": 1.1, "Al 2p shift, eV": {"HSE06": 0.37, "r²SCAN": 0.29}, "change_eV": {"HSE06": 1.09, "r²SCAN": 1.03}}, {"atom": "O151", "which": "2.7 Å from the defect's centre", "place": "2.2 Å into the amorphous Al₂O₃ from interface 1", "bonds_angstrom": {"Al180": 1.772, "Al171": 1.861, "Al119": 1.868}, "bond_angles_degrees": [109, 116, 135], "iao_charge": -0.89, "O 1s shift, eV": {"HSE06": 0.94, "r²SCAN": 0.92, "PBEsol": 0.81}, "parts_of_PBEsol's_shift_eV": {"initial_state": 1.13, "final_state": -0.32}, "change_eV": {"HSE06": 0.98, "r²SCAN": 0.96, "PBEsol": 0.84}, "parts_of_PBEsol's_change_eV": {"initial_state": 0.98, "final_state": -0.14}}], "near_atoms_angstrom": {"F248": [0.0, 0.0, 0.0], "Al180": [-1.41, 0.22, 1.1], "Al114": [1.86, 0.2, 0.17], "Al171": [0.07, 2.57, 0.09], "O132": [1.88, -0.51, 1.8], "O151": [-1.29, 1.99, 1.22], "O154": [-0.6, -0.34, 2.58], "O191": [1.76, 1.95, 0.64], "O148": [-0.72, -2.64, 0.91], "O128": [-3.03, -0.32, 0.73], "As103": [-0.3, 2.32, -2.25], "Al157": [1.09, 0.43, 3.14], "Al213": [-0.66, -2.16, 2.68], "In95": [-1.39, 0.07, -3.24], "As102": [3.12, -1.01, -1.55], "As98": [-2.31, -2.1, -2.0], "Al236": [0.64, -3.69, 0.41]}, "PBEsol's initial-state changes of the near atoms' lines, with no hole, eV": {"Al180 2p": 1.13, "Al114 2p": 1.07, "Al171 2p": 0.52, "O132 1s": 0.42, "O151 1s": 0.98, "O154 1s": 0.43, "O191 1s": 0.88, "O148 1s": 0.22, "O128 1s": 0.42, "As103 3d": 0.41, "Al157 2p": 0.32, "Al213 2p": 0.22, "In95 3d": 0.28, "As102 3d": 0.21, "As98 3d": 0.25, "Al236 2p": 0.21}}], "agreement_of_the_functionals_on_the_changes": {"margin": 0.1, "all methods": {"on_each_atom's_sign": {"agree": 2, "disagree": 0}, "on_each_pair's_order": {"agree": 0, "disagree": 0, "too_close_to_tell": 1}}, "r²SCAN against HSE06": {"on_each_atom's_sign": {"agree": 2, "disagree": 0}, "on_each_pair's_order": {"agree": 0, "disagree": 0, "too_close_to_tell": 1}, "mean_difference": -0.04, "mean_absolute_difference_as_percent_of_the_mean_size": 3.9, "mean_absolute_difference_in_changes_between_atoms_as_percent_of_their_mean_size": 36.4}}, "median minutes for one hole on 32 CPUs, with each functional starting from the last one's orbitals": {"PBEsol": 5.1, "r²SCAN": 7.5, "HSE06": 37.1}, "run_times": ["single points of the ground state in VASP, in PBEsol, then r²SCAN, then HSE06, 2 runs (247 atoms): 4,828 to 4,898 s each on 32 vCPUs (AMD EPYC).", "single points with a core hole in VASP, in PBEsol, then r²SCAN, then HSE06, 11 runs (247 atoms): 2,500 to 4,653 s each on 32 vCPUs (AMD EPYC, Intel Xeon).", "single points with a core hole and no empty bands in VASP, from PBEsol's ground state, in PBEsol (247 atoms): 582 s on 32 vCPUs (AMD EPYC)."]}